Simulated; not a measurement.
{"formula": "Ti5Si3", "space_group": "P6_3/mcm", "property": "dilute substitutional solute", "of": {"solute": "Pt"}, "method": {"name": "r²SCAN supercell, relaxed in a fixed cell and corrected for its strain", "program": "dft", "known_error": "In pure non-magnetic metals, plain r²SCAN missed 22 measured heats of solution by 0.13 eV on average and up to 0.5, 32 changes of volume by 0.6 Å³ and up to 3.8, with transition metals' the worst, and 18 bindings with a vacancy by 0.07 eV and up to 0.2, and all three heats at saturation were 0.3 to 0.7 eV too high; no compound was checked."}, "notes": ["One atom of Pt took the place of one of Si or Ti in a supercell of 96 atoms that repeats every 10.2 Å, and the atoms were relaxed in the fixed cell. Each of three unlike sites was calculated.", "No site between the atoms was calculated. Each relaxation kept its starting symmetry, so a lower form with less would have been missed. Zero-point motion and the entropy of vibrations are left out.", "An element's sites are numbered in the order in which the structure lists them."], "structure": {"cell": {"a": 7.445, "c": 5.112}, "sites": [["Ti", "4d", "1/3", "2/3", 0], ["Ti", "6g", 0.2506, 0, 0.25], ["Si", "6g", 0.6081, 0, 0.25]], "relaxed_in": "r²SCAN", "starting_structure": "a measured one from the Crystallography Open Database"}, "values": {"replaces": "Si", "heat_of_solution_from_its_element_eV": -1.67, "chemical_potential_of_the_replaced_atom_for_that_heat_from_its_element_eV": -2.13, "heat_of_solution_at_saturation_eV": null, "change_of_volume_Å3_per_solute_atom": 3.5}, "ground_state": {"method": "r²SCAN", "program": "dft", "energy_above_hull_meV_per_atom": 0, "magnetic_order": "none"}, "notes_on_the_results": {"notes": ["With the Pt on Ti1, a check fails. It changes the moments of atoms over 5.0 Å away by up to 0.4 μB, so the supercell has left the crystal's magnetic state. So any figure below for the heat at saturation is only as calculated, and doesn't count as a value.", "Its heat of solution on Si is −1.67 eV, counted from fcc Pt (space group Fm-3m), so dissolving it gives off heat. That is for the growth of the host that favours the solute most, with a chemical potential, counted from the element at 0 K, of −2.13 eV for Si, in equilibrium with solid Ti₂Si (structure by analogy). It would be −0.32 eV on Ti1 and −0.28 eV on Ti2, in the growth that favours each. At saturation the heat on Si is 0.63 eV, with chemical potentials, counted from the elements at 0 K, of −1.53 eV for Pt and −1.36 eV for Si, in equilibrium with solid Ti₅Pt₃ (structure by analogy). The higher that is, the less dissolves.", "Relaxing moves the nearest atoms: 9 Ti by between 0.01 Å inwards and 0.12 Å outwards; 2 Si by 0.06 Å inwards on average. By the cell's stress and the host's bulk modulus, each atom of Pt would swell the crystal by 3.5 Å³, or 23% of a mean atom's volume. The Pt has next to no moment."]}, "run_times": {"this_property": ["Choice of a supercell: 2 s on 16 vCPUs (Intel Xeon).", "r²SCAN single point, 8 runs: from 11 s (16 atoms, 900 k-points) to 8.8 min (96 atoms, 3×3×3 k-mesh, spin-polarised) on 16 vCPUs (AMD EPYC), summing to 29 min.", "r²SCAN single point (96 atoms, 150 k-points, spin-polarised): 8.5 min on 32 vCPUs (AMD EPYC).", "r²SCAN relaxation in a fixed cell, 8 runs (96 atoms, 3×3×3 k-mesh): from 91 s (4 steps) to 5.8 min (spin-polarised, 4 steps) on 16 vCPUs (AMD EPYC), summing to 21 min.", "Together these used 18 vCPU-hours.", "Its runs, timed or not, include those on the perfect crystal, but not any shared ones behind its elements' energies and its competing phases."]}}